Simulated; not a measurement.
{"property": "adsorption energy", "adsorbate": "C2H4", "adsorbate_name": "ethylene", "adsorbate_formula": "C2H4", "surface": "bare bixbyite Y₂O₃(111)", "series": ["Adsorption of C2H4 on bare oxides, changing the oxide", "Adsorption of C2H4 on bixbyite Y₂O₃(111), changing how the surface is ended"], "definition": "The energy of the slab with one adsorbate, less those of the relaxed clean slab and the free adsorbate, so that a negative one means binding. It has no zero-point, thermal or spin–orbit term.", "method": "Plane-wave PAW DFT, with a dipole correction and Gaussian smearing of 0.01 eV, extrapolated to none. r²SCAN+rVV10 relaxed the slabs at a cutoff of 570 eV with the Γ point. rev-vdW-DF2, RPBE-D3, HSE06-D3 and ωB97M-V are self-consistent single points on those structures, at 510 eV (570 for ωB97M-V). D3 is the dftd3 library's, with zero damping for RPBE and Becke–Johnson damping for HSE06. The free adsorbate is in a box, at Γ. The DFT code's cutoffs are the middle of a smooth edge, and its single points have its search for lower electronic states. The slab's runs have no spin, and that with the adsorbate was tested for a magnetic state.", "slab": "The slab was cut from the bulk crystal, with 3 trilayers, of which the lowest is held. Its back is bare and relaxed. Its cell has 72 O and 48 Y, and one adsorbate on one side, which is 0.52 per nm².", "search": "The learned potential PET-MAD with D3 proposed poses from 80 starts and 48 further moves. DFT took a few steps in 10 trials, and went on to relax 4. The search was for the whole molecule, and didn't look for its reactions, whose products may lie much lower. Starts were put in contact, so a barrier may lie between the gas and a structure here.", "known_errors": "Against 25 measured energies of small molecules on bare MgO, TiO₂ and ZnO, r²SCAN+rVV10 passed our check. It missed them by 0.12 eV on average (20% of their mean), always binding too strongly, and changes between like cases by 0.08 eV (23%). The other methods' errors in the energies were 9% in rev-vdW-DF2, 17% in RPBE-D3, 24% in HSE06-D3 and 19% in ωB97M-V. In 76 adsorptions of molecules on silicon and, less often, its oxide and nitride, mostly weak ones, the mean differences from our values corrected to CCSD(T) were 8% (0.05 eV) for r²SCAN+rVV10, 10% for rev-vdW-DF2, 12% for ωB97M-V, 15% for RPBE-D3 and 17% for HSE06-D3. In 70 random cases, two searches that were at least as thorough as this one differed by over 0.05 eV in five (by up to 1.2 eV, or about 50%), and in a sixth only one of them found a minimum with the molecule whole. So a lower structure is missed in a few per cent or more. In 25 cases, 1.3 to 2 times the area moved the energy by 0.02 eV on average (1%), and 0.19 at most. In 27 cases on nine crystalline faces, a slab half as thick again moved it by 0.01 eV on average (1%) and 0.08 at most, but on rutile TiO₂(110) the thickness moved it by up to 0.3 eV (12%).", "adsorption_energy_eV": {"r²SCAN+rVV10": -0.62, "rev-vdW-DF2": -0.52, "RPBE-D3": -0.55, "HSE06-D3": -0.64, "ωB97M-V": -0.63}, "agreement": "The 5 functionals agree on the sign. They span 0.12 eV, or 19% of r²SCAN+rVV10's value.", "log10_of_the_desorption_rate_per_s": {"about": "Only an estimate, which takes the binding energy for the barrier. Its prefactor of 1e15 per second is assumed, and could be off by two or three powers of ten. Each 0.1 eV of error in the energy is about another, and r²SCAN+rVV10 mostly binds too strongly, so the true rate is probably higher, and may lie outside the range. A reaction may come first.", "150 °C": {"r²SCAN+rVV10": 8, "range_over_the_functionals": [7, 9]}, "300 °C": {"r²SCAN+rVV10": 10, "range_over_the_functionals": [9, 10]}}, "in_r²SCAN+rVV10": {"geometry": {"about": "A bond here is a distance within 0.4 Å of the sum of two covalent radii, or 0.3 Å with H.", "binding": "1 of its C is bonded to 1 Y of the surface.", "bonds_to_the_surface": {"adsorbate C (which had bonds to 1 C and 2 H) to surface Y (which had bonds to 5 O)": {"ang": [3.0], "bond_index_ICOBI": [0.08]}}, "height_of_its_lowest_C_over_the_outermost_O_ang": 1.51, "its_most_changed_bonds_free_and_adsorbed_ang": {"C–C": [[1.325, 1.332]], "C–H": [[1.083, 1.089], [1.083, 1.087], [1.084, 1.088], [1.084, 1.084]]}, "angles_free_and_adsorbed_deg": {"at its bonded C": [[116.7, 121.6, 121.7], [117.1, 120.8, 122.1]]}, "largest_move_in_the_slab_but_for_H_ang": {"Y": 0.04}, "shortest_distance_to_its_periodic_images_ang": 12.12}, "parts_of_the_energy_eV": {"straining_the_slab": 0.02, "straining_the_adsorbate": 0.01, "joining_the_two_in_those_shapes": -0.65}, "rVV10's_term_within_the_whole_eV": -0.19, "bader_charges_e": {"net_on_the_adsorbate's_atoms": -0.01, "at_its_closest_bonds_before_and_after": {"adsorbate C (which had bonds to 1 C and 2 H)": [-0.03, -0.07], "surface Y (which had bonds to 5 O)": [2.18, 2.18]}}, "dipole_of_the_free_adsorbate_debye": 0.0, "shift_of_the_vacuum_level_on_adsorption_eV": -0.13, "vibrations": {"about": "Harmonic and unscaled. The slab is fixed. Modes against the surface are rough, and those under 100 cm⁻¹ aren't listed.", "free_per_cm": [3224, 3194, 3133, 3119, 1683, 1470, 1380, 1245, 1078, 973, 967, 831], "adsorbed_per_cm": [3207, 3158, 3109, 3070, 1654, 1457, 1367, 1247, 1096, 1017, 975, 833, 274, 154, 121], "change_of_zero_point_energy_on_adsorption_eV": 0.04}, "structure": {"about": "In Å, from the slab's nearest atom, with z along the outward normal.", "cell_ang": [[14.966, 0.0, 0.0], [-7.483, 12.961, 0.0], [0.0, 0.0, 29.0]], "adsorbate": ["C 2.17 1.84 1.92", "C 1.33 2.80 1.51", "H 3.19 2.05 2.20", "H 1.83 0.82 2.02", "H 0.30 2.56 1.27", "H 1.65 3.84 1.45"], "nearest_atoms_of_the_slab": ["O 0.00 0.00 0.00", "Y 1.85 0.80 -0.88", "O -2.03 3.10 -0.45", "Y -0.32 4.22 -1.26", "O 0.33 2.17 -1.82", "O 1.65 5.24 -1.38", "O 3.81 -0.14 -0.31", "Y 3.84 4.44 -1.04", "Y -1.64 1.02 -1.06", "Y 5.39 1.27 -0.83", "O 3.40 2.30 -1.67"]}}, "orbital_levels_from_the_vacuum_eV": {"about": "A thin slab's edges differ from a thick crystal's, and may be those of either face. An empty level within 1.2 eV of the vacuum is left out.", "r²SCAN+rVV10": {"clean_slab_over_the_whole_zone": {"highest_filled": -5.7, "lowest_empty": -2.19}, "free_adsorbate": {"highest_filled": -6.95}, "with_the_adsorbate_on_the_mesh": {"highest_filled": -5.58, "lowest_empty": -2.14, "shares_of_those_on_the_adsorbate": [0.0, 0.85]}}, "HSE06": {"clean_slab_over_the_whole_zone": {"highest_filled": -6.37, "lowest_empty": -1.99}, "free_adsorbate": {"highest_filled": -7.51}, "with_the_adsorbate_on_the_mesh": {"highest_filled": -6.24, "lowest_empty": -1.84, "shares_of_those_on_the_adsorbate": [0.0, 0.04]}}}, "runs_below": "They are those on the slab with its adsorbate, and any that ran out of memory. The references' had like inputs, and are left out with their warnings. The first steps were stopped after six on purpose, which the DFT code can call a failure.", "run_times": ["search for poses with the learned potential PET-MAD-S 1.6.0 and D3 (126 atoms): 1,455 s on 16 vCPUs (AMD EPYC).", "r²SCAN+rVV10 first steps from several poses in the DFT code, 3 runs (126 atoms): 274 to 838 s each on 8 vCPUs (AMD EPYC).", "r²SCAN+rVV10 relaxation, 4 runs (126 atoms): 876 to 2,339 s each on 8 vCPUs (Intel Xeon).", "r²SCAN+rVV10 forces at displaced structures, for vibrations, in the DFT code (126 atoms): 5,601 s on 8 vCPUs (Intel Xeon).", "r²SCAN+rVV10 single point, 2 runs (126 atoms): 263 to 443 s each on 16 vCPUs (AMD EPYC, Intel Xeon).", "rev-vdW-DF2 and RPBE single points (126 atoms): 76 s on 8 vCPUs (AMD EPYC).", "HSE06 single point (126 atoms): 1,072 s on 8 vCPUs (AMD EPYC).", "run in the DFT code that needed more memory: 708 s on 8 vCPUs (Intel Xeon).", "ωB97M-V single point (126 atoms): 1,106 s on 16 vCPUs (AMD EPYC)."]}